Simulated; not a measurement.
{"formula": "Fr3PbHg2F9", "space_group": "P-3m1", "property": "relaxed structure and formation energy", "method": {"name": "r²SCAN", "program": "dft", "known_error": "On oxides and halides in our tests, it missed measured formation enthalpies by 0.07 eV per atom and volumes by 1% on average."}, "notes": ["A learned potential took the relaxation's first steps, and DFT finished it. No distortion of lower symmetry was looked for, except any that an order of spins or orbitals brings, so the crystal may be unstable against one.", "The values with spin–orbit coupling rest on a further run, with no atom moved. All the others leave it out. In our tests on four compounds of Pb, formation energies lay 0.12 eV per atom below measured enthalpies on average without the coupling, and 0.03 below with it.", "The hull is built from a list of measured and predicted phases of these elements, in the same method. Most of those were relaxed by a learned potential and then loosely by DFT, which in a few left the potential's cell as it was.", "A label such as Fr1 counts that element's sites, in the structure's order.", "Our list of phases has no other structure of this formula, so none was compared.", "Nearly all the compounds of Fr from which the hull is built are copies of like elements' compounds, so a missing competing phase is likelier than usual.", "Francium has no stable isotope, so this crystal is radioactive."], "caution": "Some of these results are doubtful; see the notes after them.", "structure": {"cell": {"a": 6.629, "c": 8.129}, "sites": [["Fr", "1a", 0, 0, 0], ["Fr", "2d", "1/3", "2/3", 0.3265], ["Pb", "1b", 0, 0, 0.5], ["Hg", "2d", "1/3", "2/3", 0.839], ["F", "3e", 0.5, 0, 0], ["F", "6i", 0.1708, 0.8292, 0.673]], "relaxed_in": "r²SCAN", "before_relaxation": {"source": "a guess, made by putting other elements into another crystal's structure, with its cell estimated from like compounds, by learned potentials and a fit to DFT's volumes", "space_group": "P-3m1", "cell": {"a": 6.688, "c": 8.206}, "sites": [["Fr", "1a", 0, 0, 0], ["Fr", "2d", "1/3", "2/3", 0.3175], ["Pb", "1b", 0, 0, 0.5], ["Hg", "2d", "1/3", "2/3", 0.8367], ["F", "3e", 0.5, 0, 0], ["F", "6i", 0.1692, 0.8308, 0.6744]]}}, "values": {"formation_energy_eV_per_atom": -2.344, "energy_above_hull_meV_per_atom": 0, "band_gap_eV": 1.75, "gap_is_direct": false, "least_direct_gap_eV": 2.78, "density_g_per_cm3": 7.77, "volume_Å3_per_atom": 20.63, "magnetic_order": "none", "formation_energy_with_spin_orbit_eV_per_atom": -2.312, "band_gap_with_spin_orbit_eV": 1.68, "least_direct_gap_with_spin_orbit_eV": 2.64, "dimensions_of_bonding": 3, "is_polar": false, "nearest_neighbours_Å": {"Hg–F": 2.3, "Pb–F": 2.41, "Fr–F": 3.27}, "neighbours": {"Fr1": "12 F (6 at 3.30 and 6 at 3.31 Å) [FrF₁₂ cuboctahedron]", "Fr2": "12 F (3 at 3.27, 6 at 3.31 and 3 at 3.38 Å) [FrF₁₂ cuboctahedron]", "Pb": "6 F at 2.41 Å [PbF₆ octahedron]", "Hg": "6 F (3 at 2.30 and 3 at 2.32 Å) [HgF₆ octahedron]", "F1": "2 Hg at 2.32 Å (180° apart) and 4 Fr (2 at 3.27 and 2 at 3.31 Å)", "F2": "1 Hg at 2.30 Å, 1 Pb at 2.41 Å (Hg–F–Pb 180°) and 4 Fr (1 at 3.30, 2 at 3.31 and 1 at 3.38 Å)"}, "shortest_distances_of_other_pairs_Å": {"Fr–Hg": 3.96}, "lowest_mixture_of_other_formulas": [{"formula": "FrHgF3", "space_group": "Pm-3m", "share_of_atoms": 0.667, "formation_energy_eV_per_atom": -2.17, "structure_is_by_analogy": true}, {"formula": "FrPbF3", "space_group": "R3c", "share_of_atoms": 0.333, "formation_energy_eV_per_atom": -2.677, "structure_is_by_analogy": true}], "energy_above_that_mixture_meV_per_atom": -5}, "notes_on_the_results": {"notes": ["Through its 6 F, Pb shares corners with 6 Hg. Through its 6 F, Hg shares corners with 3 Pb and 3 Hg (Hg–F–Hg 180°). That count leaves out Fr.", "The formation energy is relative to bcc Fr (a calculated form, as the solid has never been made), fcc Pb, solid Hg and F₂ molecules.", "The relaxed crystal is itself among the listed phases, one built by analogy with a form of Cs₃PbHg₂F₉.", "No moments survive from a start with parallel spins.", "The band gap is indirect, from H to A. The least direct gap lies at A.", "Spin–orbit coupling narrows the gap in r²SCAN little, if at all. In our tests on such compounds of Pb, Bi or Po, that gap was typically 20 to 30% narrower than HSE06's, which may itself be too wide."]}, "run_times": {"relaxation_and_ground_state": ["The learned potential PET-MAD, first guess at the structure, which DFT may not use (15 atoms): 11 s on 4 vCPUs (AMD EPYC).", "r²SCAN single point, 3 runs (15 atoms): from 13 s (144 k-points) to 21 s (36 k-points, spin-polarised) on 4 vCPUs, summing to 49 s.", "r²SCAN relaxation (15 atoms, 36 k-points, 5 steps): 29 s on 4 vCPUs (AMD EPYC).", "r²SCAN single point with band energies (15 atoms, 36 k-points, bands at 47 k-points): 12 s on 16 vCPUs (Intel Xeon).", "r²SCAN single point with band energies, 2 runs (15 atoms, 36 k-points): 24 s (bands at 15 k-points) and 30 s (bands at 31 k-points) on 4 vCPUs (Intel Xeon).", "r²SCAN+SOC single point with band energies (15 atoms, 18 k-points, bands at 9 k-points): 51 s on 16 vCPUs (Intel Xeon).", "Together these used 26 vCPU-minutes."]}}